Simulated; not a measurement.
{"material": "amorphous Si₅₇Al₂₆Zr₁₁B₆ oxynitride with 45% N", "nominal_atomic_percent": {"Al": 10.39, "B": 2.4, "N": 27.01, "O": 33.02, "Si": 22.78, "Zr": 4.4}, "how_its_cells_were_made": "The learned potential PET-MAD-S 1.6 cooled 6 melts of about 100 atoms (starting temperature 4000 to 4500 K) at 110 to 120 K/ps, with its pressure corrected to DFT's, to 45% of their starting temperature, and then to 300 K in a few ps. VASP, in r²SCAN+rVV10 without spin, then relaxed each glass's atoms and volume at 0 K. Springs kept the hot anions from pairing. So fast a quench leaves more disorder than a real glass has, and the composition may really crystallise or unmix.", "cell": "Number 6 of 6. One cell's values scatter about the glass's.", "atoms_in_the_cell": {"Al": 11, "B": 2, "N": 27, "O": 33, "Si": 23, "Zr": 4}, "structure": {"method": "A learned potential's quench, last relaxed in r²SCAN+rVV10 by our DFT code.", "cubic_cell_side_angstrom": 10.398, "positions_angstrom": {"Al": [[3.14, 8.43, 8.49], [0.48, 2.49, 7.02], [1.48, 0.13, 7.2], [4.26, 3.49, 0.7], [10.07, 6.55, 3.28], [6.17, 2.19, 4.93], [4.38, 4.81, 5.13], [10.28, 0.41, 2.08], [6.81, 4.64, 9.99], [8.42, 7.54, 5.47], [1.48, 1.99, 10.03]], "B": [[10.09, 4.32, 0.36], [1.85, 5.15, 6.9]], "N": [[4.4, 2.02, 1.84], [3.71, 2.49, 7.58], [4.68, 6.96, 1.69], [5.21, 9.85, 1.54], [2.72, 5.13, 8.23], [1.47, 6.13, 3.51], [9.28, 7.06, 7.25], [7.13, 8.24, 0.94], [1.72, 1.58, 5.86], [0.43, 9.27, 6.5], [5.75, 5.42, 3.85], [1.44, 6.46, 6.3], [3.89, 6.61, 4.98], [7.97, 4.7, 6.32], [6.0, 8.3, 3.67], [3.5, 4.41, 2.33], [3.56, 8.71, 10.19], [0.37, 0.09, 3.82], [7.3, 5.88, 8.62], [6.89, 1.38, 1.02], [5.21, 4.69, 6.85], [6.97, 8.68, 8.3], [4.27, 2.86, 4.72], [1.64, 2.67, 3.34], [0.37, 4.51, 1.75], [6.22, 0.73, 3.84], [6.53, 7.05, 6.05]], "O": [[2.65, 4.28, 5.93], [0.98, 1.41, 8.35], [9.17, 2.49, 7.2], [5.52, 9.56, 6.0], [7.25, 3.29, 4.16], [9.58, 2.08, 2.16], [0.3, 5.24, 9.73], [3.08, 0.76, 3.53], [4.97, 4.0, 9.48], [2.33, 6.12, 0.66], [9.76, 3.71, 4.29], [10.38, 2.97, 10.13], [1.46, 7.92, 8.52], [0.64, 4.24, 7.17], [7.49, 3.23, 8.87], [8.58, 5.95, 4.15], [2.46, 3.62, 10.37], [5.86, 4.55, 1.17], [3.1, 10.16, 7.74], [4.46, 7.77, 7.63], [9.13, 7.88, 9.74], [2.42, 8.55, 2.0], [1.24, 0.83, 1.0], [8.09, 0.85, 8.94], [5.37, 0.57, 8.83], [2.04, 8.53, 4.62], [9.21, 9.89, 1.06], [9.67, 7.34, 1.82], [7.95, 9.25, 5.19], [6.68, 1.8, 6.59], [9.93, 7.89, 4.47], [8.59, 4.35, 0.35], [3.14, 1.24, 9.89]], "Si": [[2.27, 6.93, 4.84], [7.72, 1.96, 7.77], [5.04, 5.41, 2.35], [8.28, 4.39, 4.66], [0.09, 3.26, 2.9], [3.24, 7.59, 0.98], [3.91, 1.03, 8.47], [5.76, 0.94, 2.21], [1.62, 1.15, 4.15], [1.93, 5.22, 2.21], [3.11, 2.66, 6.0], [6.63, 5.55, 6.97], [1.94, 5.08, 9.71], [3.42, 2.59, 3.14], [5.81, 8.29, 1.98], [6.48, 9.65, 4.65], [5.47, 6.96, 4.56], [5.83, 8.38, 7.08], [8.14, 7.49, 8.53], [0.53, 9.12, 4.81], [0.55, 7.66, 7.2], [4.17, 4.14, 8.05], [8.81, 8.28, 0.89]], "Zr": [[9.12, 4.69, 7.95], [8.47, 2.11, 0.21], [3.14, 10.28, 1.23], [6.6, 9.95, 10.03]]}}, "density": {"method": "The volume that VASP's r²SCAN+rVV10 gave after the learned potential's quench.", "known_error": "It was 4% from the measured density (root mean square) in 45 oxide glasses and dense films.", "g_per_cm3": 3.3}, "thermal_conductivity": {"method": "Calculated by the harmonic theory of Allen and Feldman, in r²SCAN+rVV10 without spin, by our plane-wave PAW DFT code. That relaxed the cell's atoms again at its volume, to 0.003 eV/Å, and found its force constants by perturbation theory, at 500 eV and Γ. They were interpolated to 4×4×4 wavevectors, with the long-ranged forces of the Born charges. A mode's diffusivity sums its couplings to the others by the heat flux, and we gave that sum's delta function a Gaussian's standard deviation of 1.6 meV, which is four spacings of the lower half of the modes. The modes have Bose–Einstein statistics, and the structure is frozen at every temperature. Anharmonicity, the long free paths of sound waves, any electrons' heat and a film's interfaces are left out.", "known_error": "It usually reads low, and it failed its check on films. For about 55 bulk oxide glasses at room temperature, it gave a median 0.8 of the measured value, and 0.65 to 1.1 for eight in ten. About a quarter of those were measured as diffusivities, which we multiplied by our own heat capacities. For 19 oxide and nitride films the median was 0.8 too, but that range was 0.5 to 1.6, and it predicted the changes between one laboratory's films no better than assuming none. In–Zn and In–Ga–Zn oxides read 0.45 to 0.75, and no oxide of Hf or Zr could be checked. Other temperatures are nearly unchecked, and the cold values can be much lower still, as Si₃N₄'s was at 100 K.", "at_300_k_w_per_m_k": 1.09, "along_x_y_and_z_at_300_k_w_per_m_k": [1.05, 1.1, 1.1], "by_temperature_w_per_m_k": {"100 K": 0.41, "150 K": 0.648, "200 K": 0.836, "250 K": 0.978, "300 K": 1.09, "400 K": 1.23, "500 K": 1.32, "600 K": 1.38}}, "dielectric_response": {"method": "Perturbation theory in r²SCAN+rVV10 by our DFT code, on a shifted 2×2×2 mesh, with the ions' part from the harmonic modes at Γ. One soft mode can dominate that part in a cell.", "known_error": "These weren't themselves checked against measurements. In 356 oxide cells both constants were a median 2% above those of a method in VASP, whose static constant erred by about 25% against measured oxides. That one was 1.6 to 1.8 times too high for five of nine films with much La or Zr, and only 0.4 to 0.6 of the four highest measured constants, those of Nb₂O₅, SrTa₂O₆, LaLuO₃ and a bismuth borate.", "electronic_dielectric_constant": 3.55, "static_dielectric_constant": 9.04, "mean_born_charges_e": {"Al": 2.88, "B": 2.56, "N": -2.37, "O": -1.98, "Si": 3.24, "Zr": 4.46}}, "run_times": ["r²SCAN+rVV10 relaxation, perturbation theory with a field and Allen–Feldman sums in our DFT code (100 atoms): 353 s on 16 vCPUs (AMD EPYC)."]}